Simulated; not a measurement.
{"formula": "Ta2O5", "space_group": "C2/c", "property": "a dopant's or impurity's charge states, levels and formation energy", "of": {"defect": "interstitial Cu"}, "series": ["Guests between the atoms in Ta2O5 (C2/c)", "Cu between the atoms in different crystals"], "results": {"r²SCAN": {"method": {"name": "r²SCAN supercell at one k-point, searched from several starting structures in PBEsol, corrected for its size, and set against HSE06's band edges, with the energies of the states that are stable or nearly so from a larger supercell of 168 atoms", "program": "VASP 6.6.1 for the supercells and the alignment of the band edges, and our DFT code for the host's permittivities, gap in HSE06 and competing phases, with our own scripts for the search, the relaxations and the size correction", "known_error": "As it's run here, against 10 measured levels of interstitials (all in Si or Ge), this method was 0.08 eV off on average, or 7% of the gap (18% at worst), where guessing mid-gap is 27% off. Any that it didn't find in the gap (2) count as at its edge. That passed our mark. The tests of the method as it's run here weren't blind: the calculation, and our rules for which values count, were refined after results on those cases had been seen, though nothing was fitted to them. Formation energies were checked only for 8 interstitial 3d metals in Si, and were 0.43 eV (16%) from measured ones on average, and mostly too low.", "formation_energies": "They are VASP's, all lowered by 0.09 eV, which is our DFT code's difference from it on single points at a charge of +2, each with its own elements. That is because VASP's PAW files here are lighter."}, "values": {"host_band_gap_in_HSE06_eV": 4.74, "stable_charges": [3, 2, 1, 0], "further_charges_may_be_stable": true, "transition_levels": [{"charges": "+3/+2", "above_valence_band_eV": 1.32, "below_conduction_band_eV": 3.42}, {"charges": "+2/+1", "above_valence_band_eV": 2.4, "below_conduction_band_eV": 2.34}, {"charges": "+1/0", "rests_on": "a hydrogen-like model with r²SCAN's band mass", "above_valence_band_eV": 4.71, "below_conduction_band_eV": 0.03, "kind": "shallow donor"}], "formation_energy_with_fermi_level_at_valence_band_top_eV": {"+3": -5.75, "+2": -4.43, "+1": -2.03, "0": 2.68}, "formation_energy_with_fermi_level_in_mid_gap_eV": 0.31, "growth_for_these_energies": {"favours_the_defect": "most", "chemical_potentials_from_elements_at_0_K_eV": {"Cu": 0.0}, "in_equilibrium_with": ["elemental Cu"]}, "unpaired_electrons": {"+3": 2, "+2": 1, "+1": 0}, "capture_of_a_carrier": {"charge_before": 1, "captures": "hole", "zero_phonon_line_eV": 2.4, "relaxation_energy_eV": 1.09, "mean_phonon_energy_meV": 42, "huang_rhys_factor": 25.7, "classical_barrier_to_nonradiative_capture_eV": 0.39, "emission_peak_if_radiative_eV": 1.31, "emission_width_at_300_K_eV": 0.62}}, "bader_charges": {"method": "Bader's partition of r²SCAN's density in our DFT code, on VASP's structures and spins, in units of e. They are usually much smaller than formal charges.", "by_the_cell's_charge": {"+3": {"guest": 1.45, "nearest_neighbours": [{"element": "O", "count": 6, "mean_charge": -1.18, "in_the_perfect_crystal": -1.19}]}, "+2": {"guest": 1.23, "nearest_neighbours": [{"element": "O", "count": 5, "mean_charge": -1.21, "in_the_perfect_crystal": -1.17}]}, "+1": {"guest": 0.83, "nearest_neighbours": [{"element": "O", "count": 3, "mean_charge": -1.22, "in_the_perfect_crystal": -1.16}]}}}, "second_code": {"method": "Our DFT code repeated the stable states in r²SCAN as single points on VASP's structures and spins, with its own PAW files and its own energies of the elements. It then searched each for a lower electronic state, with the spin free and the atoms held. The structures, the band edges, any change in a larger supercell and any hydrogen-like estimate are taken from the first calculation, so those aren't checked.", "levels_above_valence_band": {"(+3/+2)": {"VASP_eV": 1.32, "dft_eV": 1.37, "difference_as_percent_of_the_gap": 1.1}, "(+2/+1)": {"VASP_eV": 2.4, "dft_eV": 2.46, "difference_as_percent_of_the_gap": 1.4}}, "formation_energy_from_the_elements_in_mid_gap": {"VASP_eV": 0.4, "dft_eV": 0.31, "difference_as_percent": -22.8}, "search_by_charge": {"+3": "It found no state more than 0.05 eV lower.", "+2": "It found no state more than 0.05 eV lower.", "+1": "It found no state more than 0.05 eV lower."}}, "g0w0": {"method": "Our DFT code ran G₀W₀ from r²SCAN, without spin–orbit coupling, on the host's own cell, with a k-mesh of 3×3×3, and on the defect's closed shells, with the supercell's 70 sites and one k-point. A closed shell's quasiparticle gives the level with the atoms held, and our own code corrects that for the cell's size, taking its charge as a point. VASP's energy of the relaxation that follows is added where an electron leaves, and subtracted where one arrives. A level that takes several electrons at once is the mean of its steps. These levels weren't converged in the cell's size or checked against measurements, and a d or f level can depend strongly on the functional from which G₀W₀ starts.", "host's_gap_eV": 4.9, "levels": {"(+2/+1)": {"r²SCAN's_level_as_percent_of_HSE06's_gap": 51, "G₀W₀'s_level_above_its_valence_band_eV": 2.88, "as_percent_of_its_gap": 59, "steps": [{"from_charge": 1, "to_charge": 2, "G₀W₀'s_level_with_the_atoms_held_eV": 1.81, "r²SCAN's_relaxation_energy_eV": 1.09, "change_in_a_larger_supercell_eV": -0.02}]}}}}, "HSE06": {"method": {"name": "HSE06 supercell at one k-point, with the atoms relaxed from where r²SCAN left them after a search in PBEsol, and corrected for its size, with r²SCAN's changes of energy in a larger supercell of 168 atoms", "program": "Our DFT code, after the semilocal runs in VASP 6.6.1, with our own scripts for the search, the relaxations and the size correction", "known_error": "As it's run here, against 9 measured levels of interstitials (all in Si or Ge), this method was 0.13 eV off on average, or 12% of the gap (28% at worst), where guessing mid-gap is 26% off. Any that it didn't find in the gap (2) count as at its edge. That missed our pass mark, since it lacked over a fifth of the levels. It gave no value for 1 more. The tests of the method as it's run here weren't blind: the calculation, and our rules for which values count, were refined after results on those cases had been seen, though nothing was fitted to them."}, "values": {"host_band_gap_eV": 4.75, "stable_charges": [3, 2, 1, 0], "further_charges_may_be_stable": true, "transition_levels": [{"charges": "+3/+2", "above_valence_band_eV": 0.91, "below_conduction_band_eV": 3.84}, {"charges": "+2/+1", "above_valence_band_eV": 2.6, "below_conduction_band_eV": 2.15}, {"charges": "+1/0", "rests_on": "a hydrogen-like model with r²SCAN's band mass", "above_valence_band_eV": 4.72, "below_conduction_band_eV": 0.03, "kind": "shallow donor"}], "capture_of_a_carrier": {"charge_before": 1, "captures": "hole", "zero_phonon_line_eV": 2.6, "relaxation_energy_eV": 1.38, "mean_phonon_energy_meV": 51, "huang_rhys_factor": 27.0, "classical_barrier_to_nonradiative_capture_eV": 0.27, "emission_peak_if_radiative_eV": 1.22, "emission_width_at_300_K_eV": 0.72}}}, "DD-RSH-CAM": {"method": {"name": "DD-RSH-CAM supercell at one k-point, with the atoms relaxed from where r²SCAN left them after a search in PBEsol, and corrected for its size, with r²SCAN's changes of energy in a larger supercell of 168 atoms", "program": "Our DFT code, after the semilocal runs in VASP 6.6.1, with our own scripts for the search, the relaxations and the size correction", "known_error": "As it's run here, against 9 measured levels of interstitials (all in Si or Ge), this method was 0.23 eV off on average, or 20% of the gap (54% at worst), and mostly too high, where guessing mid-gap is 26% off. Any that it didn't find in the gap (2) count as at its edge. That missed our pass mark, since it lacked over a fifth of the levels. It gave no value for 1 more. The tests of the method as it's run here weren't blind: the calculation, and our rules for which values count, were refined after results on those cases had been seen, though nothing was fitted to them."}, "values": {"host_band_gap_eV": 5.64, "stable_charges": [3, 2, 1, 0], "further_charges_may_be_stable": true, "transition_levels": [{"charges": "+3/+2", "above_valence_band_eV": 1.16, "below_conduction_band_eV": 4.49}, {"charges": "+2/+1", "above_valence_band_eV": 4.19, "below_conduction_band_eV": 1.45}, {"charges": "+1/0", "rests_on": "a hydrogen-like model with r²SCAN's band mass", "above_valence_band_eV": 5.62, "below_conduction_band_eV": 0.03, "kind": "shallow donor"}], "capture_of_a_carrier": {"charge_before": 1, "captures": "hole", "zero_phonon_line_eV": 4.19, "relaxation_energy_eV": 1.36, "mean_phonon_energy_meV": 54, "huang_rhys_factor": null, "classical_barrier_to_nonradiative_capture_eV": 1.47, "emission_peak_if_radiative_eV": 2.83, "emission_width_at_300_K_eV": 0.72}}}}, "agreement": "The functionals r²SCAN, HSE06 and DD-RSH-CAM agree that this defect can turn positive (a donor level), and that it is stable at a charge of +3, +2, +1 and 0. A level counts here however deep it is, and needn't dope the crystal. Further charges may be stable in each. Of the levels that can be compared, (+2/+1) differs most: r²SCAN, HSE06 and DD-RSH-CAM put it 51%, 55% and 74% of the way up their gaps, and differ by 23% of the gap. These results aren't independent: the hybrids start from r²SCAN's structures and spins, or from each other's, and try no other charge, and r²SCAN takes HSE06's band edges.", "formation_energy_from_the_elements_in_mid_gap": {"about": "The guest comes from its element at 0 K, and any atom that it replaces returns to its own, so no compound limits their chemical potentials. The Fermi level is in the middle of HSE06's gap, and each method has its own lowest charge there. The elements have r²SCAN's structures and magnetic orders in each method, but for weak moments and moves worth under 0.05 eV, and any change that r²SCAN found in a larger supercell is added in each. Unless it's noted otherwise, the r²SCAN and rev-vdW-DF2 values are VASP's, shifted by our DFT code's difference from it on single points in r²SCAN. The HSE06 value comes from the same code and supercells as its levels, with no dispersion forces. The rev-vdW-DF2 value comes from single points in VASP on r²SCAN's structures and spins, at each charge within 0.5 eV of the lowest in r²SCAN. HSE06's and rev-vdW-DF2's formation energies haven't been checked against measurements. The charge in mid-gap is +2 in r²SCAN, +2 in HSE06, +1 in rev-vdW-DF2.", "r²SCAN": {"program": "VASP, shifted towards our DFT code", "charge": 2, "energy_eV": 0.31}, "HSE06": {"program": "our DFT code", "charge": 2, "energy_eV": 0.06, "by_charge_with_fermi_level_at_valence_band_top_eV": {"+3": -5.6, "+2": -4.69, "+1": -2.09}}, "rev-vdW-DF2": {"program": "VASP, shifted towards our DFT code", "charge": 1, "energy_eV": 0.41}, "agreement": {"on_the_sign": "too near zero to tell", "spread_eV": 0.35, "spread_as_percent_of_the_mean_size": 135}}, "explaining_quantities": {"about": "These are for the first supercell, and the charges that came out stable, except those whose energy is only an estimate. Each functional relaxes from the last one's structure, and stops once it's predicted to gain under 8 meV more (16 in r²SCAN, after its first step), so distances may be a few hundredths of an Å off its own minimum, or still the last one's. One k-point can split bonds that should be equal, by as much as 6% for a soft centre in a narrow gap, and so a splitting of that size doesn't show a real distortion. A guest's move off its site may be false too. Orbitals are Kohn–Sham ones at the supercell's one k-point, which misses the band edges, and count from that functional's own valence-band top with no correction for the cell's charge, so they aren't transition levels. The nearest atoms needn't all be bonded.", "host_band_edges_on_r²SCAN's_structure_with_the_mean_potentials_aligned": {"r²SCAN": {"valence_band_top_eV": 0.0, "conduction_band_bottom_eV": 3.63}, "HSE06": {"valence_band_top_eV": -0.72, "conduction_band_bottom_eV": 4.02}}, "host_static_permittivity_in_r²SCAN_principal_values": [20.1, 29.1, 47.3], "r²SCAN": {"moments_and_shares": "within VASP's atomic spheres", "by_charge": {"+3": {"nearest_atoms_Å": {"O": [1.93, 1.93, 1.95, 1.98, 2.03, 2.13]}, "largest_move_of_a_host_atom_Å": 0.21, "the_cell's_moment_μB": 2, "moment_on_the_guest_μB": 0.93, "highest_filled_orbital": {"eV": -0.15, "percent_on_the_guest": 7}, "lowest_empty_orbital": {"eV": 1.07, "percent_on_the_guest": 51}}, "+2": {"nearest_atoms_Å": {"O": [1.9, 1.95, 1.96, 2.04, 2.22]}, "largest_move_of_a_host_atom_Å": 0.16, "the_cell's_moment_μB": 1, "moment_on_the_guest_μB": 0.65, "highest_filled_orbital": {"eV": 0.79, "percent_on_the_guest": 63}, "lowest_empty_orbital": {"eV": 1.91, "percent_on_the_guest": 68}}, "+1": {"nearest_atoms_Å": {"O": [1.9, 1.91, 1.93, 2.62]}, "largest_move_of_a_host_atom_Å": 0.1, "the_cell's_moment_μB": 0, "highest_filled_orbital": {"eV": 1.75, "percent_on_the_guest": 80}, "lowest_empty_orbital": {"eV": 3.74, "percent_on_the_guest": 0}}}}, "HSE06": {"moments_and_shares": "Hirshfeld's and Voronoi's, in our DFT code", "by_charge": {"+3": {"nearest_atoms_Å": {"O": [1.92, 1.94, 1.94, 1.97, 2.0, 2.09]}, "largest_move_of_a_host_atom_Å": 0.21, "the_cell's_moment_μB": 2, "moment_on_the_guest_μB": 1.06, "highest_filled_orbital": {"eV": -0.17, "percent_on_the_guest": 0}, "lowest_empty_orbital": {"eV": 2.41, "percent_on_the_guest": 50}}, "+2": {"nearest_atoms_Å": {"O": [1.92, 1.95, 1.96, 2.06, 2.2]}, "largest_move_of_a_host_atom_Å": 0.16, "the_cell's_moment_μB": 1, "moment_on_the_guest_μB": 0.74, "highest_filled_orbital": {"eV": 0.14, "percent_on_the_guest": 30}, "lowest_empty_orbital": {"eV": 3.82, "percent_on_the_guest": 66}}, "+1": {"nearest_atoms_Å": {"O": [1.93, 1.94, 1.95, 2.62]}, "largest_move_of_a_host_atom_Å": 0.09, "the_cell's_moment_μB": 0, "highest_filled_orbital": {"eV": 1.45, "percent_on_the_guest": 71}, "lowest_empty_orbital": {"eV": 4.86, "percent_on_the_guest": 0}}}}, "DD-RSH-CAM": {"moments_and_shares": "Hirshfeld's and Voronoi's, in our DFT code", "by_charge": {"+3": {"nearest_atoms_Å": {"O": [1.89, 1.92, 1.92, 1.94, 1.96, 2.05]}, "largest_move_of_a_host_atom_Å": 0.24, "the_cell's_moment_μB": 2, "moment_on_the_guest_μB": 1.32, "highest_filled_orbital": {"eV": -0.18, "percent_on_the_guest": 0}, "lowest_empty_orbital": {"eV": 4.46, "percent_on_the_guest": 59}}, "+2": {"nearest_atoms_Å": {"O": [1.92, 1.95, 1.96, 2.05, 2.18]}, "largest_move_of_a_host_atom_Å": 0.17, "the_cell's_moment_μB": 1, "moment_on_the_guest_μB": 0.87, "highest_filled_orbital": {"eV": -0.14, "percent_on_the_guest": 6}, "lowest_empty_orbital": {"eV": 5.74, "percent_on_the_guest": 0}}, "+1": {"nearest_atoms_Å": {"O": [1.95, 1.96, 1.97, 2.61]}, "largest_move_of_a_host_atom_Å": 0.09, "the_cell's_moment_μB": 0, "highest_filled_orbital": {"eV": 1.1, "percent_on_the_guest": 66}, "lowest_empty_orbital": {"eV": 5.76, "percent_on_the_guest": 0}}}}}, "structure": {"host": {"relaxed_in": "r²SCAN", "relaxed_by": "our DFT code", "cell": {"a": 12.823, "b": 4.867, "c": 5.535, "beta": 103.8}, "sites": [["Ta", "8f", 0.1403, 0.2463, 0.2657], ["O", "4e", 0, 0.1033, 0.25], ["O", "8f", 0.1103, 0.4453, 0.9752], ["O", "8f", 0.2049, 0.0705, 0.6276]], "starting_structure": "a calculated one from the Open Quantum Materials Database"}, "defect_in_r²SCAN": {"supercell_vectors_Å": [[6.411, -7.301, 0.028], [-7.755, -2.434, 5.341], [-5.068, -7.301, -5.397]], "the_16_nearest_atoms_from_the_guest_by_charge_Å": {"+3": [["O", 0.36, -0.83, 1.7], ["O", -0.65, 1.7, 0.64], ["O", 1.05, -1.43, -0.81], ["O", -1.71, -0.82, -0.54], ["O", -0.01, 0.66, -1.92], ["O", 1.94, 0.87, -0.02], ["Ta", 1.89, 0.04, -2.1], ["Ta", 1.12, -2.57, 0.75], ["Ta", -1.87, 0.05, -2.29], ["Ta", 1.15, 2.64, 0.76], ["O", -0.69, -3.11, 0.61], ["Ta", 0.44, 0.09, 3.4], ["O", 1.43, 1.63, 2.65], ["Ta", -2.46, 2.46, 0.5], ["O", 2.9, -1.53, 1.28], ["Ta", -2.49, -2.44, 0.54]], "+2": [["O", 0.55, 1.74, -0.54], ["O", -0.53, -0.82, -1.69], ["O", -1.15, -1.34, 0.85], ["O", 1.7, -0.86, 0.74], ["O", -0.11, 0.74, 2.09], ["O", -2.22, 0.97, 0.13], ["Ta", -1.26, -2.5, -0.68], ["Ta", -1.97, 0.09, 2.14], ["Ta", 1.71, 0.12, 2.38], ["Ta", -1.27, 2.59, -0.61], ["O", 0.55, -3.07, -0.52], ["O", 2.33, -1.4, -1.96], ["Ta", 2.34, -2.38, -0.4], ["Ta", -0.56, 0.13, -3.34], ["O", -1.56, 1.66, -2.55], ["Ta", 2.37, 2.53, -0.41]], "+1": [["O", 1.15, -0.9, 1.22], ["O", 0.01, 1.9, -0.07], ["O", -1.12, -0.87, -1.31], ["O", -1.77, -1.36, 1.38], ["O", 1.79, -1.38, -1.52], ["O", -0.67, 0.82, 2.63], ["O", 0.68, 0.81, -2.75], ["Ta", 1.79, -2.39, 0.03], ["O", -2.78, 0.98, 0.58], ["Ta", -1.8, -2.41, -0.16], ["Ta", 1.13, 0.17, 2.8], ["O", 2.79, 0.98, -0.71], ["O", 0.0, -3.07, -0.06], ["Ta", -1.11, 0.15, -2.91], ["Ta", -1.81, 2.57, -0.15], ["Ta", 1.85, 2.58, 0.03]]}}}, "notes": {"on all the methods": ["Charges from +3 to −1 were calculated, in a supercell of 70 atoms whose images lie 9.7 Å apart. There, at one mean-value k-point, away from Γ, VASP relaxed 67 defect structures with PBEsol, and then, with r²SCAN, the best at each charge that the defect held. A relaxation stops, often at its first step in the second functional, once it is predicted to gain under 4 meV more in the first or 8 meV in the second (16 after its first step), and that gain is counted. One that runs out of steps may have up to 50 meV left. The size correction (after Kumagai and Oba) uses a static permittivity of 20 to 47 by axis. Of the structures in PBEsol, 28 began from random places, at charges of +3, +2 and +1. Where PBEsol left other forms near the best there, the lowest few were relaxed in r²SCAN too. Last, six in PBEsol began from the best structure of a nearby charge. That stage found no clearly lower state that is counted.", "No charge more positive than +3 was calculated, though it may reach one, so a level may be missing, and the formation energy too high.", "Only its likeliest places and some random ones were calculated, so a lower one may have been missed.", "A guest that takes a host atom's site, and leaves that atom between the others, can count as this defect too, but the search often misses such forms. The values aren't compared with those of the two as separate defects, which may cost less.", "Only the nearest neighbours are listed, so longer bonds may be left out.", "Every value leaves out spin–orbit coupling, which in r²SCAN narrows the host's gap by 0.03 eV (1%).", "The host was relaxed with its symmetry kept. On a coarser k-mesh that both codes took, VASP's gap with the supercell's PAW files differs from our DFT code's in HSE06 by −0.093 eV (−2.0%), and in DD-RSH-CAM by −0.162 eV (−2.9%). The conduction-band bottom is set by our DFT code's gap, so depths below it from VASP's cells would change by as much against VASP's own.", "DD-RSH-CAM's share of exact exchange comes from the electronic permittivity in r²SCAN, and wasn't made self-consistent. Fitted to the screening in the random-phase approximation on r²SCAN's bands, its inverse range is 1.43 Å⁻¹.", "The search can still miss a lower structure. In 91 settled defects of a random sample, twelve further random starting structures at each charge that they held lowered the least energy at some Fermi level by over 0.1 eV in 11, in r²SCAN's first supercell. The median of those falls was 0.4 eV (17% of the gap), and the largest 1.9 eV. Counting unstable charges too, 27 of 424 states fell by over 0.1 eV. This record's values include no such further random structures.", "To scale any error here, 0.1 eV is 2.1% of this crystal's gap in HSE06. The tests and other runs of ours that the methods' notes cite mostly used earlier builds of the programs."], "on r²SCAN": ["Aligned by the mean electrostatic potential, HSE06's valence-band top lies 0.72 eV below r²SCAN's, and its conduction-band bottom 0.39 eV above r²SCAN's, whose gap is 3.63 eV with the supercell's settings. Unless it is said below, a deep level stays put while those edges move, so its depth changes by that edge's shift.", "With r²SCAN, VASP also relaxed the states that are stable or nearly so in a larger supercell, of 168 atoms whose images lie 12.8 Å apart, and corrected them likewise. That changed their energies by +0.12 eV at +3, +0.02 eV at +2 and −0.01 eV at +1. The results include those changes, while the structures and the relaxation that follows a capture are the first cell's. Any other charge takes the change of the nearest one that was repeated. Counting from the valence-band top, the first cell alone gave (+3/+2) at 1.42 eV; (+2/+1) at 2.42 eV; (+1/0) shallow, about 0.028 eV from the conduction-band bottom by a hydrogen-like model. A still larger cell might move (+3/+2) by up to as much again, either way.", "The level (+1/0) is shallow: no deeper state of its electron was found by a search that began in PBEsol, and a hydrogen-like model with a calculated band mass of 1.9 free-electron masses binds it by roughly 0.028 eV.", "At a charge of +1, it has 3 O at 1.90 to 1.93 Å. At a charge of +2, with one unpaired electron and 65% of the atoms' spin on one Cu, it has 5 O at 1.90 to 2.22 Å. At a charge of +3, with two unpaired electrons and 48% of the atoms' spin on one Cu, it has 6 O at 1.93 to 2.13 Å.", "At a charge of +1 the defect can capture a hole from the valence-band top, which frees 2.40 eV. The atoms then move, by 6.2 amu^½ Å in mass-weighted distance, and give 1.09 eV to phonons, so the emission peaks at 1.31 eV. Of that relaxation, 0.33 eV is the correction for the cell's size, mostly for the ions' polarisation beyond it. The motion and its forces are only those within the cell. By the forces that set off that motion, the phonons' mean energy is 42 meV, and so the Huang–Rhys factor is 26. That makes the band 0.51 eV wide at half its height in the cold, and 0.62 eV at 300 K. The two states' parabolas cross 0.39 eV up, which is the classical barrier to capture without light. Any error in HSE06's gap passes into these energies. Stiff modes rule the phonons' mean energy, so the Huang–Rhys factor is a lower bound. This isn't the light of a transition within Cu's own d or f shells, which wasn't calculated. The hole is taken from its band's edge, though by this method it first traps itself in this crystal, by 0.50 eV, which would lower the zero-phonon line by as much. In our tests of an earlier version of this method in GaN, emission peaks were 0.15 to 0.9 eV too low, or 4 to 26% of its gap.", "Where Cu has a partly filled d or f shell, its levels are less sure, since r²SCAN misplaces such a shell.", "With the Fermi level less than 2.21 eV above the valence-band top its energy is below zero, so it would form until it had pushed the Fermi level back.", "In such a compound of Ta, HSE06's gap may be too wide as well as too narrow, and the levels' depths err with it. The edges' error also passes into the formation energies of charged states, and of those with a shallow or localised carrier.", "The chemical potentials rest on energies at 0 K in r²SCAN, by our DFT code, of the elements, the host and any competing phases, each relaxed within its symmetry and searched for lower magnetic states in small cells. Those phases were picked from lists of known and predicted crystals by earlier calculations and learned potentials' estimates, so one may have been missed. Unmeasured cells that seem to be only the host with a little of the guest weren't counted."], "on HSE06": ["Our DFT code then relaxed the perfect cell and four of the defect's structures in HSE06, on the same lattice. The perfect cell's atoms moved by up to 0.04 Å, which gained 0.10 eV, and the defect's structures were given the same moves beforehand. The valence-band top and the gap of 4.75 eV are HSE06's by our DFT code for the crystal's own cell, whose atoms were relaxed likewise, but on a k-mesh and with its symmetry kept. That widened the gap by 0.01 eV.", "At each structure's end our DFT code searched for a lower electronic state, with the net spin free. The atoms were held in that search, so it can miss a state that is lower only once they have moved. For the states that count it found none more than 0.03 eV lower.", "With r²SCAN, VASP also relaxed the states that are stable or nearly so in a larger supercell, of 168 atoms whose images lie 12.8 Å apart, and corrected them likewise. That changed their energies by +0.12 eV at +3, +0.02 eV at +2 and −0.01 eV at +1. HSE06 wasn't run in that cell, and its energies at those charges are given the same changes. A still larger cell might move a level by up to as much again, either way. Any other charge takes the change of the nearest one that was repeated.", "As the Fermi level rises through the gap, the defect's charge goes from +3 to +2, then +1, then 0. (+3/+2) lies 0.91 eV above the valence-band top and 3.84 eV below the conduction-band bottom. (+2/+1) lies 2.60 eV above the valence-band top and 2.15 eV below the conduction-band bottom. (+1/0) is shallow: no deeper state of its electron was found, and a hydrogen-like model with a calculated band mass of 1.9 free-electron masses binds it by roughly 0.028 eV. No negative state was found to be stable in the gap.", "Counting from the valence-band top, the study from r²SCAN's energies, in HSE06's gap of 4.74 eV on r²SCAN's structure, has (+3/+2) at 1.32 eV; (+2/+1) at 2.40 eV; (+1/0) shallow, about 0.028 eV from the conduction-band bottom by a hydrogen-like model.", "At a charge of +1, it has 3 O at 1.94 Å. At a charge of +2, with one unpaired electron and 74% of the atoms' spin on one Cu, it has 5 O at 1.92 to 2.20 Å. At a charge of +3, with two unpaired electrons and 53% of the atoms' spin on one Cu, it has 6 O at 1.92 to 2.09 Å.", "In HSE06 some of the charge is in a band at a charge of 0, so that state is left out.", "The defect's own relaxation in HSE06 gained 0.04 eV at +3, 0.01 eV at +2 and 0.01 eV at +1.", "At a charge of +1 the defect can capture a hole from the valence-band top, which frees 2.60 eV. The atoms then move, by 6.2 amu^½ Å in mass-weighted distance, and give 1.38 eV to phonons, so the emission peaks at 1.22 eV. Of that relaxation, 0.37 eV is the correction for the cell's size, mostly for the ions' polarisation beyond it. The motion and its forces are only those within the cell. By the forces that set off that motion, the phonons' mean energy is 51 meV, and so the Huang–Rhys factor is 27. That makes the band 0.63 eV wide at half its height in the cold, and 0.72 eV at 300 K. The two states' parabolas cross 0.27 eV up, which is the classical barrier to capture without light. Any error in HSE06's gap passes into these energies. Stiff modes rule the phonons' mean energy, so the Huang–Rhys factor is a lower bound. This isn't the light of a transition within Cu's own d or f shells, which wasn't calculated. This hybrid's light, as it's calculated here, wasn't checked against measurement.", "Where Cu has a partly filled d or f shell, its levels are less sure, since its starting structures and spins come from semilocal functionals, and a hybrid too can misplace such a shell.", "These further numbers aren't settled. A state at a charge of 0 isn't counted, since some of the charge is in a band. If it is counted, then by HSE06's own states, at +3, +2, +1 and 0, (+1/0) lies 0.12 eV below the conduction-band bottom. The energy of so spread an electron depends on the cell. At its one k-point, the perfect crystal's lowest empty level lies 0.13 eV above the conduction-band bottom, and the electron gains up to 0.16 eV by exchange with itself.", "A shallow level's depth isn't the hybrid's own, since the model takes the mass and permittivity that the study in r²SCAN used. In such a compound of Ta, HSE06's gap may be too wide as well as too narrow, and the levels' depths err with it."], "on DD-RSH-CAM": ["Our DFT code then relaxed the perfect cell and four of the defect's structures in DD-RSH-CAM, on the same lattice. The perfect cell's atoms moved by up to 0.07 Å, which gained 0.39 eV, and the defect's structures were given the same moves beforehand. The valence-band top and the gap of 5.64 eV are DD-RSH-CAM's by our DFT code for the crystal's own cell, whose atoms were relaxed likewise, but on a k-mesh and with its symmetry kept. That widened the gap by 0.02 eV. DD-RSH-CAM's share of exact exchange falls from 100% at short range to 19% at long range, which is the inverse of the crystal's electronic permittivity, and is half way between at 0.3 Å. Where a band edge is made of d levels whose shell isn't full, DD-RSH-CAM's gap can be far too wide: by 1 to 3 eV in the monoxides from MnO to NiO (Liu et al., 2020, J. Phys.: Condens. Matter 32, 015502). In our tests it is 0.7 eV too wide in TiO₂, whose shell is empty, and in LiCoO₂, whose cobalt has no moment, it is 6.5 eV where HSE06 gives 4.2.", "At each structure's end our DFT code searched for a lower electronic state, with the net spin free. The atoms were held in that search, so it can miss a state that is lower only once they have moved. For the states that count it found none more than 0.03 eV lower.", "With r²SCAN, VASP also relaxed the states that are stable or nearly so in a larger supercell, of 168 atoms whose images lie 12.8 Å apart, and corrected them likewise. That changed their energies by +0.12 eV at +3, +0.02 eV at +2 and −0.01 eV at +1. DD-RSH-CAM wasn't run in that cell, and its energies at those charges are given the same changes. A still larger cell might move a level by up to as much again, either way. Any other charge takes the change of the nearest one that was repeated.", "As the Fermi level rises through the gap, the defect's charge goes from +3 to +2, then +1, then 0. (+3/+2) lies 1.16 eV above the valence-band top and 4.49 eV below the conduction-band bottom. (+2/+1) lies 4.19 eV above the valence-band top and 1.45 eV below the conduction-band bottom. (+1/0) is shallow: no deeper state of its electron was found, and a hydrogen-like model with a calculated band mass of 1.9 free-electron masses binds it by roughly 0.028 eV. No negative state was found to be stable in the gap.", "Counting from the valence-band top, the study from r²SCAN's energies, in HSE06's gap of 4.7 eV, has (+3/+2) at 1.32 eV; (+2/+1) at 2.40 eV; (+1/0) shallow, about 0.028 eV from the conduction-band bottom by a hydrogen-like model. That puts (+3/+2) 3.42 eV and (+2/+1) 2.34 eV below HSE06's conduction-band bottom.", "At a charge of +1, it has 3 O at 1.96 Å. At a charge of +2, with one unpaired electron and 86% of the atoms' spin on one Cu, it has 5 O at 1.92 to 2.18 Å. At a charge of +3, with two unpaired electrons and 65% of the atoms' spin on one Cu, it has 6 O at 1.89 to 2.05 Å.", "In DD-RSH-CAM some of the charge is in a band at a charge of 0, so that state is left out.", "The defect's own relaxation in DD-RSH-CAM gained 0.19 eV at +3, 0.05 eV at +2 and 0.02 eV at +1.", "At a charge of +1 the defect can capture a hole from the valence-band top, which frees 4.19 eV. The atoms then move, by 6.1 amu^½ Å in mass-weighted distance, and give 1.36 eV to phonons, so the emission peaks at 2.83 eV. Of that relaxation, 0.37 eV is the correction for the cell's size, mostly for the ions' polarisation beyond it. The motion and its forces are only those within the cell. By the forces that set off that motion, the phonons' mean energy is 54 meV. That makes the band 0.64 eV wide at half its height in the cold, and 0.72 eV at 300 K. The two states' parabolas cross 1.5 eV up, which is the classical barrier to capture without light. Any error in DD-RSH-CAM's gap passes into these energies. Stiff modes rule the phonons' mean energy, and far softer ones the atoms' motion, so that Huang–Rhys factor can't be trusted. This isn't the light of a transition within Cu's own d or f shells, which wasn't calculated. This hybrid's light, as it's calculated here, wasn't checked against measurement.", "Where Cu has a partly filled d or f shell, its levels are less sure, since its starting structures and spins come from semilocal functionals, and a hybrid too can misplace such a shell.", "These further numbers aren't settled. A state at a charge of 0 isn't counted, since some of the charge is in a band. If it is counted, then by DD-RSH-CAM's own states, at +3, +2, +1 and 0, (+1/0) lies 0.35 eV below the conduction-band bottom. The energy of so spread an electron depends on the cell. At its one k-point, the perfect crystal's lowest empty level lies 0.14 eV above the conduction-band bottom, and the electron gains up to 0.37 eV by exchange with itself.", "A shallow level's depth isn't the hybrid's own, since the model takes the mass and permittivity that the study in r²SCAN used."]}, "run_times": ["HSE06 single point, with a search for lower states, in our DFT code, 2 runs (70 to 71 atoms): 444 to 2,384 s each on 8 vCPUs (AMD EPYC, Intel Xeon).", "HSE06 relaxation, with a search for lower states, in our DFT code (70 atoms): 16 s on one H200.", "HSE06 band edges of the host in our DFT code (14 atoms): 24 s on 16 vCPUs (AMD EPYC).", "HSE06 relaxation of the host's own cell in our DFT code (14 atoms): 191 s on 8 vCPUs (Intel Xeon).", "HSE06 band edges of the host in our DFT code (14 atoms): 157 s on 8 vCPUs (Intel Xeon).", "HSE06 relaxation, with a search for lower states, in our DFT code, 4 runs (71 atoms): 820 to 2,538 s each on 8 vCPUs (Intel Xeon).", "DD-RSH-CAM single point, with a search for lower states, in our DFT code, 2 runs (70 to 71 atoms): 620 to 1,704 s each on 8 vCPUs (AMD EPYC).", "DD-RSH-CAM relaxation, with a search for lower states, in our DFT code, 5 runs (70 to 71 atoms): 625 to 6,427 s each on 8 vCPUs (AMD EPYC, Intel Xeon).", "DD-RSH-CAM band edges of the host in our DFT code (14 atoms): 86 s on 16 vCPUs (AMD EPYC).", "DD-RSH-CAM relaxation of the host's own cell in our DFT code (14 atoms): 487 s on 8 vCPUs (Intel Xeon).", "DD-RSH-CAM band edges of the host in our DFT code (14 atoms): 159 s on 8 vCPUs (AMD EPYC).", "HSE06 single point of a reference in our DFT code (1 atoms): 38 s on 8 vCPUs (AMD EPYC).", "r²SCAN single point, with a search for lower states, in our DFT code, 4 runs (70 to 71 atoms): 41 to 191 s each on 8 vCPUs (AMD EPYC, Intel Xeon).", "r²SCAN single point of a reference in our DFT code (1 atoms): 4 s on 8 vCPUs (AMD EPYC).", "G₀W₀ of the host in our DFT code (14 atoms): 18 s on 16 vCPUs (AMD EPYC).", "G₀W₀ of a doped supercell in our DFT code (71 atoms): 190 s on 16 vCPUs (Intel Xeon)."]}